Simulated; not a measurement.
{"formula": "BaLaMnTe4", "space_group": "P2_1/m", "property": "phonon spectrum", "method": {"name": "harmonic phonons by finite displacements in r²SCAN+rVV10", "program": "Our DFT code for the forces and phonopy 4.13 for the interpolation, with our own scripts for the force constants and sums", "known_error": "In our tests of r²SCAN, 11 of 136 crystals with a measured structure had an imaginary mode, and in 7 crystals whose lowest mode was at 20i to 73i cm⁻¹, VASP's lay within 9 cm⁻¹ of it."}, "notes": ["The force constants are from frozen waves at 8 distinct wavevectors, on a superlattice that is at least 13 Å across.", "Its magnetic state has less symmetry than its space group, as has any distortion that comes with it, which can split modes, and where it makes two kinds of one named point, the softer is listed.", "The zone's boundary is listed only where a wave doubles the cell.", "A negative frequency is an imaginary one.", "Wavevectors q are in the reciprocal axes of the conventional cell.", "The values leave out spin–orbit coupling.", "The remaining notes are on the crystal's structure and ground state.", "The ground state leaves out spin–orbit coupling, which may narrow or close its gap.", "Without a U, the gap in r²SCAN+rVV10 of a compound with moments on an open d shell can be several times too narrow.", "r²SCAN+rVV10 can choose the wrong magnetic order, or give one to a crystal that really has none."], "caution": "Some of these results are doubtful; see the notes after them.", "structure": {"cell": {"a": 7.85, "b": 6.594, "c": 9.622, "beta": 107.51}, "sites": [["Ba", "2e", 0.2447, 0.25, 0.4378], ["La", "2e", 0.2385, 0.25, 0.9376], ["Mn", "2e", 0.7565, 0.25, 0.8172], ["Te", "2e", 0.9265, 0.25, 0.0993], ["Te", "2e", 0.9298, 0.25, 0.6217], ["Te", "4f", 0.4819, 0.5091, 0.7669]], "relaxed_in": "r²SCAN+rVV10", "starting_structure": "a calculated one from the Alexandria database"}, "values": {"has_imaginary_modes": true, "most_imaginary_frequency_cm-1": -8, "most_imaginary_at": "q = (1/2, 1/2, 0)", "highest_frequency_cm-1": 236, "optical_frequencies_at_gamma_cm-1": [44, 46, 48, 49, 55, 60, 64, 64, 66, 68, 72, 75, 78, 78, 83, 84, 88, 88, 89, 94, 94, 100, 100, 102, 106, 107, 111, 117, 121, 123, 128, 143, 143, 167, 168, 218, 219, 229, 229], "frequencies_at_zone_boundary_cm-1": {"q = (1/2, 1/2, 0)": [-8, -4, 40, 41, 47, 47, 54, 54, 63, 63, 63, 64, 66, 66, 70, 70, 75, 76, 81, 81, 86, 87, 91, 92, 95, 95, 99, 99, 102, 102, 115, 115, 125, 125, 135, 135, 159, 159, 219, 219, 231, 231], "q = (0, 1/2, 1/2)": [-8, -8, 43, 43, 46, 47, 49, 50, 55, 55, 63, 63, 70, 70, 73, 73, 76, 77, 80, 80, 88, 88, 93, 93, 95, 95, 100, 101, 103, 103, 113, 113, 121, 121, 134, 134, 159, 159, 220, 220, 230, 231], "q = (1/2, 1/2, 1/2)": [-7, 2, 42, 42, 45, 45, 53, 53, 59, 59, 65, 66, 68, 68, 73, 73, 74, 74, 82, 82, 89, 89, 90, 91, 95, 95, 100, 100, 102, 102, 112, 112, 123, 123, 134, 135, 159, 159, 219, 219, 231, 232], "q = (0, 1/2, 0)": [12, 14, 39, 39, 42, 43, 54, 55, 58, 58, 66, 66, 68, 68, 73, 73, 75, 75, 80, 81, 85, 85, 88, 89, 96, 96, 100, 100, 107, 107, 113, 113, 122, 122, 135, 135, 159, 159, 219, 219, 230, 230], "q = (1/2, 0, 0)": [26, 39, 42, 43, 43, 46, 50, 54, 55, 61, 65, 66, 68, 69, 70, 71, 74, 84, 84, 85, 86, 89, 95, 100, 101, 102, 103, 106, 106, 108, 119, 121, 136, 137, 145, 145, 168, 169, 216, 221, 229, 232], "q = (0, 0, 1/2)": [27, 31, 33, 36, 45, 48, 49, 53, 58, 62, 63, 64, 69, 71, 74, 78, 83, 84, 85, 85, 87, 88, 93, 96, 97, 100, 102, 103, 110, 115, 118, 125, 129, 132, 143, 144, 168, 168, 219, 219, 230, 235], "q = (1/2, 0, 1/2)": [28, 29, 31, 35, 43, 46, 50, 52, 59, 62, 63, 68, 69, 71, 74, 79, 79, 82, 83, 87, 90, 90, 97, 97, 100, 102, 102, 104, 107, 107, 116, 122, 129, 136, 143, 144, 168, 168, 215, 220, 228, 236]}, "dispersion_cm-1": {"(ζ, 0, 0)": {"ζ = 0": [0, 0, 0, 44, 46, 48, 49, 55, 60, 64, 64, 66, 68, 72, 75, 78, 78, 83, 84, 88, 88, 89, 94, 94, 100, 100, 102, 106, 107, 111, 117, 121, 123, 128, 143, 143, 167, 168, 218, 219, 229, 229], "ζ = 1/4*": [16, 20, 33, 42, 46, 49, 50, 55, 56, 61, 62, 66, 69, 69, 71, 78, 81, 82, 83, 84, 87, 89, 95, 95, 101, 102, 102, 106, 106, 111, 119, 121, 128, 134, 143, 144, 167, 168, 217, 220, 229, 231], "ζ = 1/2": [26, 39, 42, 43, 43, 46, 50, 54, 55, 61, 65, 66, 68, 69, 70, 71, 74, 84, 84, 85, 86, 89, 95, 100, 101, 102, 103, 106, 106, 108, 119, 121, 136, 137, 145, 145, 168, 169, 216, 221, 229, 232]}, "(0, ζ, 0)": {"ζ = 0": [0, 0, 0, 44, 46, 48, 49, 55, 60, 64, 64, 66, 68, 72, 75, 78, 78, 83, 84, 88, 88, 89, 94, 94, 100, 100, 102, 106, 107, 111, 117, 121, 123, 128, 143, 143, 167, 168, 218, 219, 229, 229], "ζ = 1/4*": [17, 18, 22, 26, 46, 51, 55, 56, 58, 59, 63, 69, 70, 72, 72, 74, 76, 78, 82, 83, 91, 92, 92, 97, 97, 99, 100, 103, 104, 109, 115, 115, 121, 125, 136, 137, 163, 164, 219, 219, 230, 230], "ζ = 5/12*": [-7, 18, 33, 36, 43, 48, 52, 56, 59, 61, 64, 64, 70, 70, 72, 73, 74, 77, 80, 82, 86, 88, 88, 91, 94, 97, 99, 101, 106, 107, 113, 113, 121, 123, 135, 136, 160, 160, 219, 220, 230, 230], "ζ = 1/2": [12, 14, 39, 39, 42, 43, 54, 55, 58, 58, 66, 66, 68, 68, 73, 73, 75, 75, 80, 81, 85, 85, 88, 89, 96, 96, 100, 100, 107, 107, 113, 113, 122, 122, 135, 135, 159, 159, 219, 219, 230, 230]}, "(0, 0, ζ)": {"ζ = 0": [0, 0, 0, 44, 46, 48, 49, 55, 60, 64, 64, 66, 68, 72, 75, 78, 78, 83, 84, 88, 88, 89, 94, 94, 100, 100, 102, 106, 107, 111, 117, 121, 123, 128, 143, 143, 167, 168, 218, 219, 229, 229], "ζ = 1/4*": [16, 17, 30, 41, 46, 48, 49, 54, 54, 63, 64, 67, 70, 70, 74, 79, 81, 84, 85, 86, 87, 89, 90, 96, 100, 101, 101, 106, 109, 113, 118, 122, 125, 131, 143, 144, 167, 168, 218, 219, 229, 232], "ζ = 1/2": [27, 31, 33, 36, 45, 48, 49, 53, 58, 62, 63, 64, 69, 71, 74, 78, 83, 84, 85, 85, 87, 88, 93, 96, 97, 100, 102, 103, 110, 115, 118, 125, 129, 132, 143, 144, 168, 168, 219, 219, 230, 235]}}, "density_of_states": {"bin_width_cm-1": 20, "percent_of_modes": [2, 4, 14, 20, 20, 14, 9, 2, 4, 0, 4, 6], "percent_imaginary": 1.4}, "mean_frequency_cm-1": null, "zero_point_energy_meV_per_atom": null, "vibrational_entropy_J_per_K_mol_atoms": null, "isochoric_heat_capacity_J_per_K_mol_atoms": null}, "ground_state": {"method": "r²SCAN+rVV10", "program": "our DFT code", "energy_above_hull_meV_per_atom": 39, "magnetic_order": "antiferromagnetic"}, "notes_on_the_results": {"notes": ["No Born charges could be had, so the LO–TO splitting is left out near Γ, and the top of each band of modes may be too low. So may the highest frequency, and any gap between the bands may be too wide or not be real.", "There are imaginary modes at 3 of the 8 wavevectors that were calculated. The lowest calculated mode is 8i cm⁻¹ at q = (1/2, 1/2, 0). It has 71% of its kinetic energy on Te. Te moves furthest. So the crystal would probably distort at 0 K, unless zero-point motion prevents it. Heat can make such a structure stable, which harmonic phonons can't show. The interpolation between the waves goes down to 21i cm⁻¹, which may be its own error.", "The sums over the modes don't count as values, since they need every mode to be real. With every imaginary mode, which is 1.4% of all, taken as a real one of the same size, the sums over the zone give a mean frequency of 98 cm⁻¹, a zero-point energy of 18.3 meV per atom, and at 298 K an entropy of 47.8 and a heat capacity of 24.4 J/(K·mol of atoms). The lowest gap in the spectrum runs from 145 to 159 cm⁻¹.", "The forces are those of its calculated antiferromagnetic order at 0 K.", "The dispersion's lines are in the reciprocal axes of the conventional cell, and run from Γ up to the wave that doubles the primitive cell. A point with * is interpolated, which is least sure for the lowest branches, and can make a real mode imaginary. The moments make some equivalent directions unlike. Each line is only one of those, and its indices don't say which. Here the interpolation may well make the lowest modes too soft. Without the LO–TO splitting, its longitudinal modes may be too low at ζ = 0, and any interpolated point is less sure.", "The remaining notes are on the crystal's structure and ground state.", "In its magnetic order, a distortion shifts atoms by up to 0.02 Å, which is averaged out in the structure that is given."]}, "run_times": {"this_property": ["Our DFT code, r²SCAN+rVV10 single point, 190 runs (spin-polarised): from 40 s (28 atoms, 32 k-points) to 3.8 min (56 atoms, 16 k-points) on 16 vCPUs, summing to 5.0 h.", "Our DFT code, PBEsol+U single point, 4 runs (28 atoms, spin-polarised): from 13 s (12 k-points) to 46 s (4×4×4 k-mesh) on 16 vCPUs (AMD EPYC), summing to 99 s.", "Our DFT code, PBEsol+U search for the lowest filling of the orbitals (28 atoms, 4 k-points, spin-polarised, light settings): 88 s on 4 vCPUs (AMD EPYC).", "Our DFT code, PBEsol+U relaxation (28 atoms, 3×3×3 k-mesh, spin-polarised, 7 steps): 55 s on 16 vCPUs (AMD EPYC).", "Our DFT code, PBEsol+U single point with band energies, 6 runs (28 atoms, 45 k-points, spin-polarised): from 25 s (bands at 15 k-points) to 2.1 min (bands at 106 k-points) on 16 vCPUs (AMD EPYC), summing to 7.5 min.", "phonopy, phonon spectrum and thermal properties from given force constants (14 atoms): 2 s on 4 vCPUs (AMD EPYC).", "phonopy, phonon density of states from given force constants (14 atoms): 2 s on 4 vCPUs (AMD EPYC).", "phonopy, phonon dispersion from given force constants (14 atoms): 2 s on 4 vCPUs (AMD EPYC).", "Together these used 83 vCPU-hours."]}}